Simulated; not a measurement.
{"formula": "CsNpTe2Cl", "space_group": "P2_1/m", "property": "band gap", "method": {"name": "HSE06, without phonons or spin–orbit coupling", "program": "dft", "known_error": "We have no test on such magnets, and in our tests on four magnetic dioxides of actinides HSE06 missed the measured gap by 0.3 eV on average."}, "notes": ["Whether the gap is direct is judged in the zone of the magnetic cell, which is twice as large as the crystal's primitive cell and folds its bands.", "Spin–orbit coupling, which is left out, splits a partly filled f shell, and may change this gap markedly.", "The remaining notes are on the crystal's structure and ground state.", "A partly filled 5f shell has several states in r²SCAN, and a calculation can end in one that is up to 0.1 eV per atom above the lowest, with another gap and another ranking of the magnetic orders.", "The ground state's moments on neptunium are the spins alone, without the orbital moments that spin–orbit coupling brings. The real moments on neptunium, and their order, may be quite different, or they may vanish.", "r²SCAN puts the filled 5f levels of neptunium too high and the empty ones too low, so the real gap may be much wider than r²SCAN's.", "r²SCAN+rVV10 can choose the wrong magnetic order, or give one to a crystal that really has none."], "caution": "The crystal's structure or ground state is in some doubt; see the notes after the results.", "structure": {"cell": {"a": 9.508, "b": 4.497, "c": 9.644, "beta": 108.45}, "sites": [["Cs", "2e", 0.175, 0.25, 0.2931], ["Np", "2e", 0.3508, 0.25, 0.8079], ["Te", "2e", 0.5978, 0.25, 0.377], ["Te", "2e", 0.6915, 0.25, 0.9868], ["Cl", "2e", 0.0703, 0.25, 0.6606]], "relaxed_in": "r²SCAN+rVV10", "starting_structure": "a calculated one from the Alexandria database"}, "values": {"band_gap_eV": 1.4, "gap_type": "indirect", "least_direct_gap_eV": 1.47, "band_gap_with_spin_orbit_eV": null}, "ground_state": {"method": "r²SCAN+rVV10", "program": "dft", "energy_above_hull_meV_per_atom": 116, "band_gap_eV": 0.8, "band_gap_with_spin_orbit_eV": 0.66, "magnetic_order": "antiferromagnetic"}, "notes_on_the_results": {"notes": ["HSE06 with spin–orbit coupling isn't set up here for magnets. The change that the coupling makes in r²SCAN+rVV10 would leave a gap of 1.26 eV, but what it does to this partly filled shell there needn't hold in HSE06.", "The remaining notes are on the crystal's structure and ground state.", "The crystal's relaxation moved far from the starting structure."]}, "run_times": {"this_property": ["HSE06 single point with band energies, 2 runs (20 atoms, 12 k-points, bands at 7 k-points, spin-polarised): 13 to 23 min each on 32 vCPUs (AMD EPYC).", "PBEsol+U single point, 2 runs (20 atoms, 4 k-points, spin-polarised): 17 s to 3.5 min each on 4 vCPUs (AMD EPYC).", "PBEsol+U search for the lowest filling of the orbitals (20 atoms, 4 k-points, spin-polarised, light settings): 3.9 min on 4 vCPUs (AMD EPYC).", "Together these used 20 vCPU-hours."]}}